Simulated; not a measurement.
{"formula": "MgPuF5", "space_group": "C2/c", "property": "electric field gradients and quadrupole couplings", "method": {"name": "r²SCAN+U (U = 1 eV on Pu)", "program": "dft", "known_error": "In our tests on 74 crystals, none a known magnet or with a U, 83 quadrupole couplings lay typically 10% from the measured ones, but small ones can be far off, and in four salts with nearly degenerate d orbitals Fe's Mössbauer splittings were mostly 1.6 to 3 times too large."}, "notes": ["The gradients are for atoms at rest. Vzz is the tensor's principal value of largest size. A coupling is the size of eQVzz/h, for the isotope's tabulated quadrupole moment Q (Stone, IAEA, INDC(NDS)-0833, 2021). A site's number counts its element's sites in the structure's order.", "Spin–orbit coupling is left out, which can move the gradients at and beside Pu. In our tests it moved some heavy elements' by next to nothing, and Bi's in Bi₂Se₃ by over half.", "The gradients are those of the magnetic state, whose order, uneven filling of the orbitals or slight distortion can give a site a gradient or an asymmetry that the structure's symmetry forbids. Where it makes a site's atoms differ, the largest is given. An NQR line leaves out the hyperfine field of that order, which would split it.", "The remaining notes are on the crystal's structure and ground state.", "With spin–orbit coupling a gap in r²SCAN+U is usually too narrow, so it needn't be nearer the real one than the gap without.", "r²SCAN+U can choose the wrong magnetic order, or give one to a crystal that really has none."], "caution": "The crystal's structure or ground state is in some doubt; see the notes after the results.", "structure": {"cell": {"a": 9.212, "b": 6.609, "c": 7.807, "beta": 115.43}, "sites": [["Mg", "4a", 0, 0, 0], ["Pu", "4e", 0, 0.4466, 0.25], ["F", "4e", 0, 0.0813, 0.25], ["F", "8f", 0.0143, 0.3003, 0.9725], ["F", "8f", 0.2324, 0.0265, 0.6217]], "relaxed_in": "r²SCAN+U (U = 1 eV on Pu)", "starting_structure": "a calculated one from the Alexandria database"}, "values": {"sites": {"Mg": {"Vzz_1e21_V_per_m2": -1.27, "asymmetry": 0.68, "Vzz_axis": "towards a neighbouring F", "isotope": "25Mg", "quadrupole_coupling_size_MHz": 6.1, "highest_NQR_line_MHz": 1.7}, "Pu": {"Vzz_1e21_V_per_m2": null}, "F1": {"Vzz_1e21_V_per_m2": -4.52, "asymmetry": 0.24}, "F2": {"Vzz_1e21_V_per_m2": -3.8, "asymmetry": 0.28}, "F3": {"Vzz_1e21_V_per_m2": 4.94, "asymmetry": 0.08}}}, "ground_state": {"method": "r²SCAN+U", "program": "dft", "energy_above_hull_meV_per_atom": 95, "magnetic_order": "antiferromagnetic"}, "notes_on_the_results": {"notes": ["In 10²¹ V/m², Vzz comes out as −32.2 (asymmetry 0.33) at Pu. That isn't given as a value, since the f shell may be partly filled, and this calculation can't be relied on for which of its orbitals are filled.", "The remaining notes are on the crystal's structure and ground state.", "The ground state's moments on plutonium are the spins alone, without the orbital moments that spin–orbit coupling brings. The real moments on plutonium, and their order, may be quite different, or they may vanish.", "The electrons with a U may settle in several states, and this is the lowest that a search found in this cell."]}, "run_times": {"this_property": ["r²SCAN+U single point with electric field gradients (14 atoms, 196 k-points, spin-polarised): 51 s on 16 vCPUs (Intel Xeon)."]}}